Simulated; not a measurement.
{"formula": "FeSb2S4", "space_group": "Pnma", "property": "relaxed structure and ground state", "method": {"name": "vdW-DF3-opt2", "program": "VASP 6.6.1", "in_general": "The crystal is relaxed with density functional theory in VASP, a plane-wave PAW code, using vdW-DF3-opt2, a nonlocal van der Waals functional, with spin. DFT starts from a learned potential's guess (PET-MAD or PET-OMat) where that lies near the starting structure, and from the starting structure too where the guess goes far. A few collinear magnetic orders are tried wherever a moment survives, and the relaxation keeps the starting symmetry unless such an order lowers it. All this is at 0 K, for perfectly ordered crystals, without zero-point energy, spin–orbit coupling or a Hubbard U. VASP gives the energies, forces and stresses, and our own optimiser moves the atoms and the cell, with the stress corrected for the finite cutoff."}, "structure": {"cell": {"a": 11.17, "b": 3.625, "c": 13.556}, "sites": [["Fe", "4c", 0.1684, 0.25, 0.1585], ["Sb", "4c", 0.0321, 0.25, 0.6096], ["Sb", "4c", 0.3509, 0.25, 0.4175], ["S", "4c", 0.0962, 0.25, 0.3094], ["S", "4c", 0.2161, 0.25, 0.7165], ["S", "4c", 0.268, 0.25, 0.0133], ["S", "4c", 0.4393, 0.25, 0.5974]], "relaxed_in": "vdW-DF3-opt2", "starting_structure": "a measured one from the Crystallography Open Database", "before_relaxation": {"space_group": "Pnma", "cell": {"a": 11.401, "b": 3.758, "c": 14.148}, "sites": [["Fe", "4c", 0.1834, 0.25, 0.1652], ["Sb", "4c", 0.0388, 0.25, 0.6145], ["Sb", "4c", 0.3554, 0.25, 0.4371], ["S", "4c", 0.078, 0.25, 0.3158], ["S", "4c", 0.1955, 0.25, 0.7298], ["S", "4c", 0.2764, 0.25, 0.0055], ["S", "4c", 0.4506, 0.25, 0.5954]]}}, "values": {"volume_Å3_per_atom": 19.6, "density_g_per_cm3": 5.17, "formation_energy_eV_per_atom": -0.318, "band_gap_eV": 0.16, "least_direct_gap_eV": 0.53, "magnetic_order": "none"}, "measured": ["Measured at an unlisted temperature: a = 11.401 Å, b = 3.758 Å and c = 14.148 Å (Lemoine et al., Acta Crystallographica C, 1991; COD 9011372). The relaxed volume is 9.4% smaller. In the measured cell, the relaxed fractional coordinates put the farthest atom 0.30 Å from its measured place. One Fe atom's 6 nearest S in the measured crystal lie at a mean of 2.53 Å, and in the relaxed one the same atoms lie at a mean of 2.31 Å. One Sb atom's 3 nearest S in the measured crystal lie at a mean of 2.48 Å, and in the relaxed one the same atoms lie at a mean of 2.54 Å. Either the calculation or the measurement may be at fault, since published coordinates are often much less sure than the cell."], "notes_on_the_results": {"notes": ["Relaxed FeSb₂S₄: space group Pnma, 28 atoms in the primitive cell, 19.60 Å³ per atom, 5.17 g/cm³", "Neighbours: Fe has 6 S at 2.20 to 2.36 Å [FeS₆ octahedron, angles 79 to 102°]. Sb1 has 5 S (1 at 2.51, 2 at 2.56 and 2 at 3.16 Å) [SbS₃ trigonal pyramid; 1 more S at 3.39 Å]. Sb2 has 6 S (3 at 2.59 to 2.63 and 3 at 2.97 to 3.20 Å) [2 more S at 3.36 Å]. S1 has 1 Fe at 2.20 Å and 3 Sb (2 at 2.56 and 1 at 3.20 Å). S2 has 2 Fe at 2.36 Å and 1 Sb at 2.51 Å. S3 has 1 Fe at 2.26 Å and 4 Sb (2 at 2.59 and 2 at 3.16 Å). S4 has 2 Fe at 2.33 Å (102° apart) and 3 Sb (1 at 2.63 and 2 at 2.97 Å). The shortest Sb–Sb distance is 3.55 Å, Fe–Fe 3.63 Å and Fe–Sb 3.69 Å.", "Formation energy: −0.318 eV per atom, from ferromagnetic bcc Fe (space group Im-3m), rhombohedral Sb (space group R-3m) and orthorhombic S₈ (space group Fddd).", "Magnetism: no moments.", "This is the lowest state found from 15 collinear starts. With each relaxed and with the full k-points, this state lies 347 meV per Fe below parallel spins.", "Band gap (vdW-DF3-opt2): 0.16 eV, indirect, from Γ to a point near k = (0.39, 0.47, 0.06). The least direct gap is 0.53 eV, at a point near k = (0, 0.07, 0). Here k is in the reciprocal axes of the conventional cell."]}, "run_times": {"this_calculation": ["The learned potential PET-OMat, first guess at the structure, which DFT may not use (28 atoms): 8 s on 4 vCPUs (Intel Xeon).", "VASP, vdW-DF3-opt2 single point, 20 runs: from 3.4 min (28 atoms, 8 k-points, spin-polarised, light settings) to 57 min (56 atoms, 24 k-points, spin-polarised, light settings) on 32 vCPUs, summing to 6.2 h.", "The learned potential PET-OMat, finite-difference Hessian to precondition DFT's relaxation, 5 runs: from 9 s (28 atoms) to 24 s (56 atoms) on 4 vCPUs, summing to 81 s.", "VASP, vdW-DF3-opt2 relaxation, 5 runs: from 22 min (28 atoms, 20 k-points, 5 steps) to 7.6 h (56 atoms, 24 k-points, spin-polarised, 7 steps) on 32 vCPUs, summing to 10 h.", "VASP, vdW-DF3-opt2 single point with band energies (28 atoms, 48 k-points, bands at 148 k-points): 58 min on 32 vCPUs (AMD EPYC).", "Together these used 554 vCPU-hours."]}}